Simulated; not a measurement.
{"formula": "NaPa2WO8", "space_group": "Cmmm", "property": "relaxed structure and formation energy", "method": {"name": "r²SCAN", "program": "dft", "known_error": "On compounds of Pa to Cm in our tests, with or without rVV10, it missed over 50 measured formation enthalpies by 0.07 to 0.08 eV per atom and 147 volumes by 2.2% on average. Its competing phases and elements may have used any of our builds. Put on one zero, their energies agreed within 0.13 meV per atom in nine of ten, but about one magnetic run in fifty ended in another state."}, "notes": ["A learned potential took the relaxation's first steps, and DFT finished it. No distortion of lower symmetry was looked for, except any that an order of spins or orbitals brings, so the crystal may be unstable against one.", "The values with spin–orbit coupling rest on a further run, with no atom moved and the spins started along c. All the others leave it out. With Pa to Cm we haven't tested the coupling's effect on the formation energy against measurement, and it can differ much between functionals and between programs.", "The hull is built from a list of measured and predicted phases of these elements, in the same method. Most of those were relaxed by a learned potential and then loosely by DFT, which in a few left the potential's cell as it was.", "In our tests the cohesive energies of 22 transition metals missed by 0.4 eV per atom on average, and a compound carries its elements' errors in proportion.", "In our tests the cohesive energies of Th to Cm missed by up to 1 eV per atom.", "A label such as O1 counts that element's sites, in the structure's order.", "The formation energy is relative to bcc Na, tetragonal Pa, bcc W and O₂ molecules.", "Our list of phases has no other structure of this formula, so none was compared.", "Few compounds of Pa have been made, so a missing competing phase is likelier than usual.", "Protactinium has no stable isotope, so this crystal is radioactive.", "The magnetic orders were compared without spin–orbit coupling, which is strong on W, and can change which is lowest.", "r²SCAN can choose the wrong magnetic order, or give one to a crystal that really has none."], "caution": "Some of these results are doubtful; see the notes after them.", "structure": {"cell": {"a": 6.863, "b": 6.957, "c": 7.056}, "sites": [["Na", "2a", 0, 0, 0], ["Pa", "4l", 0, 0.5, 0.2476], ["W", "2d", 0, 0, 0.5], ["O", "4g", 0.3184, 0, 0], ["O", "4h", 0.2937, 0, 0.5], ["O", "8n", 0, 0.1939, 0.3015]], "relaxed_in": "r²SCAN", "before_relaxation": {"source": "a calculated one from the Alexandria database", "space_group": "Cmmm", "cell": {"a": 7.003, "b": 7.027, "c": 7.081}, "sites": [["Na", "2a", 0, 0, 0], ["Pa", "4l", 0, 0.5, 0.2478], ["W", "2d", 0, 0, 0.5], ["O", "4g", 0.3213, 0, 0], ["O", "4h", 0.2979, 0, 0.5], ["O", "8n", 0, 0.1951, 0.2953]]}}, "values": {"formation_energy_eV_per_atom": -3.071, "energy_above_hull_meV_per_atom": 161, "cohesive_energy_eV_per_atom": 6.78, "band_gap_eV": 0.24, "gap_is_direct": false, "least_direct_gap_eV": 0.29, "density_g_per_cm3": 7.86, "volume_Å3_per_atom": 14.04, "magnetic_order": "ferromagnetic", "kind_of_order_is_decided_in_this_method": false, "net_moment_μB_per_formula_unit": 1.0, "formation_energy_with_spin_orbit_eV_per_atom": -3.085, "band_gap_with_spin_orbit_eV": 0.26, "dimensions_of_bonding": 3, "is_polar": false, "nearest_neighbours_Å": {"W–O": 1.94, "Pa–O": 2.15, "Na–O": 2.18}, "neighbours": {"Na": "6 O (2 at 2.18 and 4 at 2.52 Å, the nearest two 180° apart)", "Pa": "6 O (2 at 2.15, 2 at 2.16 and 2 at 2.27 Å) [PaO₆ octahedron, angles 71 to 106°]", "W": "6 O (4 at 1.94 and 2 at 2.02 Å) [WO₆ octahedron]", "O1": "2 Pa at 2.15 Å and 1 Na at 2.18 Å", "O2": "1 W at 2.02 Å and 2 Pa at 2.27 Å", "O3": "1 W at 1.94 Å, 1 Pa at 2.16 Å and 1 Na at 2.52 Å"}, "shortest_distances_of_other_pairs_Å": {"Pa–Pa": 3.49, "Na–W": 3.53, "Na–Pa": 3.85, "Pa–W": 3.87}, "lowest_mixture_of_other_formulas": [{"formula": "NaPa3O8", "space_group": "C2/m", "share_of_atoms": 0.667, "formation_energy_eV_per_atom": -3.708, "structure_is_from": "our own calculations"}, {"formula": "NaW2O6", "space_group": "I4/mmm", "share_of_atoms": 0.25, "formation_energy_eV_per_atom": -2.339, "structure_is_from": "the Materials Project"}, {"formula": "WO2", "space_group": "Pnma", "share_of_atoms": 0.083, "formation_energy_eV_per_atom": -2.102, "structure_is_from": "the Materials Project"}], "energy_above_that_mixture_meV_per_atom": 161}, "notes_on_the_results": {"notes": ["Through its 6 O, Na shares edges with 2 W, and corners with 8 Pa. Through its 6 O, Pa shares edges with 2 Pa, and corners with 4 Na and 4 W. Through its 6 O, W shares edges with 2 Na, and corners with 8 Pa.", "The magnetic order is undecided, since the lowest states are too close to rank with confidence.", "The band gap is indirect, from a point near k = (0.53, 0, 0) to a point near k = (0, 0.23, 0). Both edges of the gap belong to the majority spin. The least direct gap within one spin lies at the zone-boundary point k = (0.5, 0.5, 0). Here k is in the reciprocal axes of the conventional cell.", "Spin–orbit coupling changes the gap by at most a third, and on average narrows the direct gaps by under a third of the least one, so the bands are taken not to be inverted by it.", "Without a U, the gap in r²SCAN of a compound with moments on an open d shell can be several times too narrow."]}, "run_times": {"relaxation_and_ground_state": ["The learned potential PET-MAD, first guess at the structure, which DFT may not use (12 atoms): 18 s on 4 vCPUs (AMD EPYC).", "r²SCAN single point, 8 runs: from 15 s (12 atoms, 72 k-points, light settings) to 55 s (24 atoms, 32 k-points, spin-polarised, light settings) on 4 vCPUs (Intel Xeon), summing to 4.3 min.", "r²SCAN single point, 5 runs (spin-polarised): from 13 s (24 atoms, 32 k-points, light settings) to 29 s (24 atoms, 128 k-points) on 16 vCPUs (Intel Xeon), summing to 1.7 min.", "r²SCAN relaxation (12 atoms, 216 k-points, spin-polarised, 6 steps): 22 s on 16 vCPUs (Intel Xeon).", "r²SCAN single point with band energies, 2 runs (12 atoms, 256 k-points, spin-polarised): 15 s (bands at 139 k-points) and 17 s (bands at 39 k-points) on 16 vCPUs (Intel Xeon).", "r²SCAN single point with band energies (12 atoms, 72 k-points, bands at 14 k-points, spin-polarised): 19 s on 4 vCPUs (Intel Xeon).", "r²SCAN+SOC single point with band energies, 2 runs (12 atoms, 72 k-points): 18 s (bands at 14 k-points) and 29 s (with a search for the band edges over many further k-points) on 16 vCPUs (Intel Xeon).", "Together these used 74 vCPU-minutes."]}}